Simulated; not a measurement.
{"formula": "Y2InGa3", "space_group": "Fmmm", "property": "plasma frequency and Fermi velocity", "method": {"name": "r²SCAN", "program": "The DFT code and BoltzTraP2 26.3.1", "known_error": "In our tests on 28 metals, its plasma frequencies missed the measured ones by 13% in the median and were mostly too high, most of all in the magnets Fe and FeSn, at 1.7 and 2.6 times the measured."}, "notes": ["BoltzTraP2 interpolated the bands from 2657 irreducible k-points. The sums over the Fermi surface are at 300 K, without spin–orbit coupling. The plasma frequency is Drude's, unscreened. All electrons are taken to have one mean free path λ, which isn't calculated. Correlations that make electrons heavier are left out."], "caution": "The crystal's structure or ground state is in some doubt; see the notes after the results.", "structure": {"cell": {"a": 8.347, "b": 8.604, "c": 14.906}, "sites": [["Y", "8f", 0.25, 0.25, 0.25], ["Y", "8g", 0.2478, 0, 0], ["In", "8i", 0, 0, 0.3336], ["Ga", "8i", 0, 0, 0.1617], ["Ga", "16m", 0, 0.2425, 0.0807]], "relaxed_in": "r²SCAN", "starting_structure": "a calculated one from the Alexandria database"}, "values": {"plasma_frequency_eV": 4.38, "rms_fermi_velocity_1e5_m_per_s": 6.56, "resistivity_times_mean_free_path_1e-16_ohm_m2": 17.7, "lowest_plasma_frequency_eV": 3.75, "highest_plasma_frequency_eV": 4.8, "resistivity_times_mean_free_path_along_best_axis_1e-16_ohm_m2": 15.2, "resistivity_times_mean_free_path_along_worst_axis_1e-16_ohm_m2": 22.2}, "ground_state": {"method": "r²SCAN", "program": "dft", "energy_above_hull_meV_per_atom": 65, "magnetic_order": "none"}, "notes_on_the_results": {"notes": ["The plasma frequency is 4.80 eV along b, 4.53 along c and 3.75 along a, with a root mean square of 4.38. On their own k-mesh, these sums have 0.38 states per eV and atom at the Fermi level.", "The resistivity times λ is 15.2 × 10⁻¹⁶ Ω m² along b, 17.0 along c and 22.2 along a, with a harmonic mean of 17.7.", "The remaining notes are on the crystal's structure and ground state.", "The crystal's relaxation moved far from the starting structure."]}, "run_times": {"this_property": ["r²SCAN single point with band energies, 10 runs (12 atoms, 192 k-points): from 8 s (bands at 62 k-points) to 44 s (bands at 1,328 k-points) on 16 vCPUs (AMD EPYC), summing to 4.3 min.", "BoltzTraP2, band interpolation and Boltzmann transport, 5 runs (12 atoms, 6 bands): from 6 s (62 irreducible k-points) to 43 s (2,657 irreducible k-points) on 4 vCPUs (AMD EPYC), summing to 75 s.", "Together these used 74 vCPU-minutes."]}}